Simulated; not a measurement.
{"formula": "CaInP", "space_group": "P4/nmm", "property": "electric field gradients and quadrupole couplings", "method": {"name": "r²SCAN+rVV10", "program": "dft", "known_error": "In our tests on 74 crystals, 83 quadrupole couplings of various elements lay typically 10% from the measured ones, and within 25% four times in five, though small ones can be far off."}, "notes": ["The gradients are for atoms at rest. Vzz is the tensor's principal value of largest size. A coupling is the size of eQVzz/h, for the isotope's tabulated quadrupole moment Q (Stone, IAEA, INDC(NDS)-0833, 2021).", "Spin–orbit coupling is left out, which can move the gradients at and beside In. In our tests it moved some heavy elements' by next to nothing, and Bi's in Bi₂Se₃ by over half."], "caution": "Some of these results are doubtful; see the notes after them.", "values": {"sites": {"Ca": {"Vzz_1e21_V_per_m2": 3.74, "asymmetry": 0.0, "isotope": "43Ca", "quadrupole_coupling_size_MHz": 3.69, "highest_NQR_line_MHz": 0.791}, "In": {"Vzz_1e21_V_per_m2": -23.0, "asymmetry": 0.0, "Vzz_axis": "along c (towards a neighbouring P)", "isotope": "115In", "quadrupole_coupling_size_MHz": 430, "highest_NQR_line_MHz": 71.7}, "P": {"Vzz_1e21_V_per_m2": 4.48, "asymmetry": 0.0}}}, "structure": {"origin_choice": 2, "cell": {"a": 4.102, "c": 9.056}, "sites": [["Ca", "2c", 0.25, 0.25, 0.1538], ["In", "2c", 0.25, 0.25, 0.564], ["P", "2c", 0.25, 0.25, 0.8345]], "relaxed_in": "r²SCAN+rVV10", "starting_structure": "a calculated one, made by putting other elements into a structure from the Materials Project or the Crystallography Open Database and relaxing it with the learned potential PET-OMat"}, "ground_state": {"method": "r²SCAN+rVV10", "program": "dft", "energy_above_hull_meV_per_atom": 46, "magnetic_order": "none"}, "notes_on_the_results": {"notes": ["By Löwdin's projections, In's p orbital along the axis of Vzz holds 0.72 electrons, and the two across it 0.59 each on average. These counts move charge from anions to cations, so they compare only between sites with like neighbours, and to about 0.03 electron. In our tests an imbalance of under 0.2 electron followed the gradient poorly.", "At Ca and P, a coarser mesh of k-points may change the gradient by up to a quarter, or by 0.04 × 10²¹ V/m² where it is small."]}, "run_times": {"this_property": ["r²SCAN+rVV10 single point with electric field gradients (6 atoms, 2,700 k-points): 10 s on 16 vCPUs (AMD EPYC).", "r²SCAN+rVV10 single point with electric field gradients (6 atoms, 1,210 k-points): 18 s on 4 vCPUs (AMD EPYC).", "r²SCAN+rVV10 single point (6 atoms, 576 k-points): 15 s on 4 vCPUs (AMD EPYC).", "Together these used 4.9 vCPU-minutes."]}}